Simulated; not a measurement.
{"formula": "K8Sb2Se", "space_group": "Immm", "property": "electric field gradients and quadrupole couplings", "method": {"name": "r²SCAN+rVV10", "program": "dft", "known_error": "In our tests on 74 crystals, 83 quadrupole couplings of various elements lay typically 10% from the measured ones, and within 25% four times in five, though small ones can be far off."}, "notes": ["The gradients are for atoms at rest. Vzz is the tensor's principal value of largest size. A coupling is the size of eQVzz/h, for the isotope's tabulated quadrupole moment Q (Stone, IAEA, INDC(NDS)-0833, 2021). A site's number counts its element's sites in the structure's order.", "Spin–orbit coupling is left out, which can move the gradients at and beside Sb. In our tests it moved some heavy elements' by next to nothing, and Bi's in Bi₂Se₃ by over half.", "The remaining notes are on the crystal's structure and ground state.", "Without spin–orbit coupling, a narrow gap in r²SCAN+rVV10 of a compound of Sb, Te, Hg or Tl can be too wide as well as too narrow."], "structure": {"cell": {"a": 5.894, "b": 7.898, "c": 17.799}, "sites": [["K", "4g", 0, 0.2608, 0], ["K", "4i", 0, 0, 0.1972], ["K", "8l", 0, 0.2446, 0.3565], ["Sb", "4j", 0.5, 0, 0.3234], ["Se", "2b", 0, 0.5, 0.5]], "relaxed_in": "r²SCAN+rVV10", "starting_structure": "a calculated one from the Alexandria database"}, "values": {"sites": {"K1": {"Vzz_1e21_V_per_m2": -1.3, "asymmetry": 0.06, "isotope": "39K", "quadrupole_coupling_size_MHz": 1.9, "highest_NQR_line_MHz": 0.951}, "K2": {"Vzz_1e21_V_per_m2": 1.9, "asymmetry": 0.3, "isotope": "39K", "quadrupole_coupling_size_MHz": 2.77, "highest_NQR_line_MHz": 1.41}, "K3": {"Vzz_1e21_V_per_m2": 0.95, "asymmetry": 0.05, "isotope": "39K", "quadrupole_coupling_size_MHz": 1.39, "highest_NQR_line_MHz": 0.696}, "Sb": {"Vzz_1e21_V_per_m2": -6.11, "asymmetry": 0.16, "Vzz_axis": "along a", "isotope": "121Sb", "quadrupole_coupling_size_MHz": 80.3, "highest_NQR_line_MHz": 24.0}, "Se": {"Vzz_1e21_V_per_m2": 7.08, "asymmetry": 0.2}}}, "ground_state": {"method": "r²SCAN+rVV10", "program": "dft", "energy_above_hull_meV_per_atom": 16, "magnetic_order": "none"}, "notes_on_the_results": {"notes": ["By Löwdin's projections, Sb's p orbital along the axis of Vzz holds 1.63 electrons, and the two across it 1.60 each on average. These counts move charge from anions to cations, so they compare only between sites with like neighbours, and to about 0.03 electron. In our tests an imbalance of under 0.2 electron followed the gradient poorly."]}, "run_times": {"this_property": ["r²SCAN+rVV10 single point with electric field gradients (11 atoms, 120 k-points): 37 s on 4 vCPUs (Intel Xeon).", "r²SCAN+rVV10 single point (11 atoms, 120 k-points): 54 s on 4 vCPUs (Intel Xeon).", "Together these used 6.1 vCPU-minutes."]}}